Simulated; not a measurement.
{"formula": "Zr2SnN", "space_group": "R-3m", "property": "relaxed structure and formation energy", "method": {"name": "r²SCAN", "program": "dft", "known_error": "On compounds other than oxides and halides in our tests, it missed measured formation enthalpies by 0.06 eV per atom and volumes by 1.6% on average. Its competing phases and elements may have used any of our builds. Put on one zero, their energies agreed within 0.13 meV per atom in nine of ten, but about one magnetic run in fifty ended in another state."}, "notes": ["A learned potential took the relaxation's first steps, and DFT finished it. No distortion of lower symmetry was looked for, except any that an order of spins or orbitals brings, so the crystal may be unstable against one.", "The values with spin–orbit coupling rest on a further run, with no atom moved. All the others leave it out.", "The hull is built from a list of measured and predicted phases of these elements, in the same method. Most of those were relaxed by a learned potential and then loosely by DFT, which in a few left the potential's cell as it was.", "In our tests the cohesive energies of 22 transition metals missed by 0.4 eV per atom on average, and a compound carries its elements' errors in proportion.", "The states at the Fermi level are averaged over about 0.1 eV.", "The formation energy is relative to ω-Zr (lower in r²SCAN than its usual form), grey Sn and N₂ molecules.", "Our list of phases has no other structure of this formula, so none was compared."], "values": {"formation_energy_eV_per_atom": -1.159, "energy_above_hull_meV_per_atom": 116, "cohesive_energy_eV_per_atom": 6.02, "band_gap_eV": 0.0, "states_at_fermi_level_per_eV_per_atom": 0.45, "unenhanced_sommerfeld_coefficient_mJ_per_K2_per_mol_of_atoms": 1.05, "density_g_per_cm3": 7.49, "volume_Å3_per_atom": 17.46, "magnetic_order": "none", "formation_energy_with_spin_orbit_eV_per_atom": -1.159, "band_gap_with_spin_orbit_eV": 0.0, "states_at_fermi_level_with_spin_orbit_per_eV_per_atom": 0.45, "dimensions_of_bonding": 3, "is_polar": false, "nearest_neighbours_Å": {"Zr–N": 2.28, "Zr–Sn": 3.1}, "neighbours": {"Zr": "3 N at 2.28 Å, 3 Sn at 3.10 Å and 9 Zr (3 at 3.12 and 6 at 3.31 Å)", "Sn": "6 Zr at 3.10 Å and 6 Sn at 3.31 Å [cuboctahedron]", "N": "6 Zr at 2.28 Å [NZr₆ octahedron, angles 87 to 93°]"}, "lowest_mixture_of_other_formulas": [{"formula": "ZrN", "space_group": "P6_3/mmc", "share_of_atoms": 0.5, "formation_energy_eV_per_atom": -1.953, "structure_is_from": "our own calculations"}, {"formula": "Zr5Sn4", "space_group": "P6_3/mcm", "share_of_atoms": 0.375, "formation_energy_eV_per_atom": -0.65, "structure_is_from": "the Materials Project"}, {"formula": "ZrSn2", "space_group": "Fddd", "share_of_atoms": 0.125, "formation_energy_eV_per_atom": -0.434, "structure_is_from": "the Materials Project"}], "energy_above_that_mixture_meV_per_atom": 116}, "structure": {"cell": {"a": 3.31, "c": 22.085}, "sites": [["Zr", "6c", 0, 0, 0.2226], ["Sn", "3a", 0, 0, 0], ["N", "3b", 0, 0, 0.5]], "relaxed_in": "r²SCAN", "before_relaxation": {"source": "a calculated one from the Alexandria database", "space_group": "R-3m", "cell": {"a": 3.326, "c": 22.215}, "sites": [["Zr", "6c", 0, 0, 0.2227], ["Sn", "3a", 0, 0, 0], ["N", "3b", 0, 0, 0.5]]}}, "notes_on_the_results": {"notes": ["Through its 3 N, Zr shares edges with 3 Zr, and corners with 9 Zr (Zr–N–Zr 93 to 180°). That count leaves out Sn.", "The ZrN in the mixture lies 16 meV per atom below a measured form, which is in space group Fm-3m (COD 1538058).", "No lower state came from starting with parallel or opposed spins."]}, "run_times": {"relaxation_and_ground_state": ["The learned potential PET-MAD, first guess at the structure, which DFT may not use (4 atoms): 8 s on 4 vCPUs (AMD EPYC).", "r²SCAN single point, 9 runs: from 4 s (4 atoms, 784 k-points, light settings) to 19 s (8 atoms, 289 k-points, spin-polarised, light settings) on 4 vCPUs (Intel Xeon), summing to 90 s.", "r²SCAN single point, 2 runs (8 atoms, 392 k-points, spin-polarised, light settings): 13 to 18 s each on 16 vCPUs (Intel Xeon).", "r²SCAN relaxation (4 atoms, 675 k-points, 5 steps): 13 s on 4 vCPUs (Intel Xeon).", "r²SCAN relaxation (4 atoms, 3,200 k-points, 5 steps): 7 s on 16 vCPUs (AMD EPYC).", "r²SCAN single point with band energies (4 atoms, 722 k-points, bands at 319 k-points): 9 s on 4 vCPUs (Intel Xeon).", "r²SCAN single point with density of states (4 atoms, 2,700 k-points): 12 s on 4 vCPUs (Intel Xeon).", "r²SCAN+SOC single point with density of states (4 atoms, 2,700 k-points): 22 s on 16 vCPUs (Intel Xeon).", "Together these used 25 vCPU-minutes."]}}